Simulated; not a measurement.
{"formula": "Zn2WO4", "space_group": "C2/c", "property": "point defect", "of": {"defect": "Zn vacancy"}, "method": {"name": "HSE06 supercell at one k-point, with the atoms held where r²SCAN left them after a search in PBEsol, and corrected for its size", "program": "VASP 6.6.1, with our DFT code for the band gap and the permittivities, and pydefect 0.10.1 for the correction"}, "notes": ["Charges from +2 to −2 were calculated, in a supercell of 70 atoms whose images lie 10.2 Å apart. There, at one mean-value k-point, away from Γ, VASP relaxed 30 defect structures with PBEsol, and then, with r²SCAN, the best at each charge that the defect held. A relaxation stops, often at its first step in the second functional, once it is predicted to gain under 4 meV more in the first or 8 meV in the second, and that gain is counted. One that runs out of steps may have up to 50 meV left. The size correction (after Kumagai and Oba) uses a static permittivity of 13 to 31 by axis.", "Only the nearest neighbours are listed, so longer bonds may be left out.", "The remaining notes are on the crystal's structure and ground state.", "The gap in r²SCAN is typically 20 to 30% too narrow, by our tests."], "caution": "Some of these results are doubtful; see the notes after them.", "structure": {"cell": {"a": 7.924, "b": 10.906, "c": 4.787, "beta": 115.23}, "sites": [["Zn", "8f", 0.1433, 0.1192, 0.4662], ["W", "4e", 0, 0.6029, 0.25], ["O", "8f", 0.1522, 0.4502, 0.1577], ["O", "8f", 0.1512, 0.2948, 0.676]], "relaxed_in": "r²SCAN", "starting_structure": "a calculated one from the Open Quantum Materials Database"}, "values": {"host_band_gap_eV": 1.87, "stable_charges": [0, -1, -2], "transition_levels": [{"charges": "0/-1", "above_valence_band_eV": 1.1, "below_conduction_band_eV": 0.77}, {"charges": "-1/-2", "above_valence_band_eV": 1.19, "below_conduction_band_eV": 0.68}]}, "ground_state": {"method": "r²SCAN", "program": "our DFT code", "energy_above_hull_meV_per_atom": 92, "magnetic_order": "none"}, "notes_on_the_results": {"notes": ["VASP then ran HSE06 on three of the defect's structures and on the perfect cell, with the atoms held. Those are the states that were stable in r²SCAN or might become so, and the hybrid hasn't tested any other charge. The valence-band top is the perfect cell's highest level, moved by r²SCAN's step from its k-point to the true top, and the gap of 1.9 eV is HSE06's by our DFT code. These values leave out spin–orbit coupling, which narrows the ground state's gap by 0.05 eV.", "As the Fermi level rises through the gap, the defect's charge goes from 0 to −1, then −2. (0/−1) lies 1.10 eV above the valence-band top and 0.77 eV below the conduction-band bottom. (−1/−2) lies 1.19 eV above the valence-band top and 0.68 eV below the conduction-band bottom. No positive state was found to be stable in the gap.", "Counting from the valence-band top, the study from r²SCAN's energies, in the same gap, has (0/−1) at 0.95 eV; (−1/−2) at 1.05 eV.", "At a charge of −2, its 3 nearest O (at first 1.99 to 2.22 Å away) move about 0.1 Å outwards, and its nearest Zn (at first 2.33 Å away) moves about 0.15 Å inwards. At a charge of −1, with one unpaired electron and 42% of the atoms' spin on one W, one Zn atom nearby moves 1.5 Å, and then has 2 O at 2.02 to 2.09 Å. At a charge of 0, one Zn atom nearby moves 1.2 Å away from the site, and then has 3 O at 1.82 to 1.88 Å, while one other Zn atom moves 0.9 Å away from the site.", "At a charge of +2 at least one starting structure didn't settle, or rearranged the whole cell, and is left out. At a charge of 0 or above, the vacancy's holes can bond the anions around it in many ways. So further starting structures brought those anions together, or moved one towards the empty site. The most promising new structures, if any, were also relaxed in r²SCAN, and count where it finds them clearly lower. A still lower one isn't ruled out.", "The charge −1 is stable by only 0.04 eV, which is within this method's error, so it may not be stable at all."], "on_the_method": {"known_error": "This sort of defect wasn't checked systematically, but donors' levels deeper than 0.1 eV were 0.3 eV from measured ones on average, and anion vacancies' 0.5 eV."}}, "run_times": {"this_property": ["Our DFT code, r²SCAN single point (14 atoms, 60 k-points): 7 s on 4 vCPUs (AMD EPYC).", "Our DFT code, HSE06 single point with band energies (14 atoms, 90 k-points, bands at 4 k-points): 2.4 min on 16 vCPUs (AMD EPYC).", "Our DFT code, r²SCAN single point with band energies (14 atoms, 96 k-points, bands at 4 k-points): 11 s on 4 vCPUs (AMD EPYC).", "Our DFT code, r²SCAN DFPT Γ-point phonons, permittivity and Born charges with their ground state (14 atoms, 144 k-points, further k-points of its own for the field's response): 2.7 min on 16 vCPUs (AMD EPYC).", "pydefect, finite-size charge corrections, 29 runs: 2 to 3 s each on 4 vCPUs (AMD EPYC), summing to 71 s.", "Its runs, timed or not, include those on the perfect crystal, and the semilocal search for the defect's structures."]}}